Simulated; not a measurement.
{"formula": "CuC4NH3I", "space_group": "P-1", "property": "band gap", "method": {"name": "HSE06, without phonons or spin–orbit coupling, but for the values that name the coupling", "program": "dft", "known_error": "In our tests on 80 compounds of Cu or Ag, HSE06 missed the measured gap by 0.35 eV on average, and was usually too narrow."}, "notes": ["HSE06's band edges were sought on its k-mesh, at points where the ground state's bands lie at or near their edges, and where its own levels pointed to a narrower gap. So a place that symmetry doesn't fix is usually taken from those bands, and is only rough.", "The change that spin–orbit coupling makes to the gap is from HSE06 made self-consistent with it.", "Coordinates of k are in the reciprocal axes of the conventional cell.", "The remaining notes are on the crystal's structure and ground state.", "r²SCAN binds monovalent Cu in halides too weakly against divalent Cu and the metal, by 0.3 to 0.5 eV for each Cu atom in our tests against measurement. So it makes the real CuCl, CuBr and CuI unstable, and halides with less Cu too stable."], "structure": {"cell": {"a": 4.227, "b": 7.499, "c": 8.935, "alpha": 112.34, "beta": 94.2, "gamma": 101.77}, "sites": [["Cu", "2i", 0.1807, 0.0901, 0.4297], ["C", "2i", 0.0154, 0.0068, 0.9236], ["C", "2i", 0.2729, 0.1554, 0.9186], ["C", "2i", 0.433, 0.2611, 0.2081], ["C", "2i", 0.479, 0.2835, 0.0617], ["N", "2i", 0.1981, 0.1202, 0.2172], ["H", "2i", 0.3056, 0.164, 0.802], ["H", "2i", 0.3183, 0.5999, 0.9358], ["H", "2i", 0.4005, 0.641, 0.6789], ["I", "2i", 0.2018, 0.7228, 0.3921]], "relaxed_in": "r²SCAN+rVV10", "starting_structure": "a calculated one from the Open Quantum Materials Database"}, "values": {"band_gap_eV": 1.89, "gap_type": "indirect", "valence_top_at": "zone-boundary point k = (0, 0, 0.5)", "conduction_bottom_at": "near k = (0.06, 0.35, 0.24)", "least_direct_gap_eV": 1.93, "least_direct_gap_at": "zone-boundary point k = (0, 0, 0.5)", "band_gap_with_spin_orbit_eV": 1.79, "least_direct_gap_with_spin_orbit_eV": 1.83}, "measured": ["Measured: band gap 2.28 eV (powder, diffuse reflectance).", "Measured: optical gap 2.28 eV (powder, diffuse reflectance)."], "ground_state": {"method": "r²SCAN+rVV10", "program": "dft", "energy_above_hull_meV_per_atom": 197, "band_gap_eV": 0.91, "band_gap_with_spin_orbit_eV": 0.86, "magnetic_order": "none"}, "run_times": {"this_property": ["HSE06 single point with band energies, 2 runs (20 atoms): 18 s (20 k-points, bands at 2 k-points) and 32 s (72 k-points, bands at 5 k-points) on 16 vCPUs (AMD EPYC).", "HSE06+SOC single point with band energies (20 atoms, 20 k-points, bands at 2 k-points): 2.5 min on 16 vCPUs (AMD EPYC).", "Together these used 54 vCPU-minutes."]}}